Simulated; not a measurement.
{"formula": "Ni7Pt5", "space_group": "C2/m", "property": "orbital make-up of the electronic states", "method": {"name": "r²SCAN, with Löwdin's projections of the states", "program": "our DFT code", "known_error": "In our tests on 61 crystals, our DFT code and VASP agreed within 0.05 eV on a centre and 1 point on a share nine times in ten, but another choice of orbitals often changes a share by 10 to 60% of itself, and typically moves a centre by 0.1 eV, or by 0.3 for an early metal's d and 0.7 for a metal's p."}, "notes": ["Our DFT code projects the states on free atoms' orbitals, made orthogonal by Löwdin's method, and our own script averages over energy, so counts and shares are approximate.", "A shell's centre is the mean energy of the middle 80% of its filled states, over all its element's atoms, and its marks are the means around their 10% and 90% points. Its count includes its share of the bonds, so a formally empty shell has one too.", "Energies are from the Fermi level, and states are counted down to −12 eV. A shell may have gaps between its marks, so its centre is a mean and needn't be a level. Weight in a distant band can pull a mark far out, and the centre too.", "Densities of states are of both spins, and are converged to about 5%, except beside narrow peaks and in dips. Those at the Fermi level are averaged over about 0.1 eV, so beside a steep edge they take in its tail.", "The rest of the states lies in shells that aren't named, such as most elements' outer s, or in no orbital, as between the atoms. Most metals' empty p shells aren't projected on, so their neighbours' counts and shares take in part of that weight.", "These states are calculated without spin–orbit coupling, which would split Pt 5d.", "The remaining notes are on the crystal's structure and ground state.", "Another structure of this formula, one from Alexandria in space group P2, lies 24 meV per atom below the crystal.", "r²SCAN can give a metal moments that are too large, or that the real one lacks, and can choose the wrong order."], "values": {"filled_shells": {"Ni 3d": {"electrons_per_atom": 8.7, "centre_eV": -2.17, "lower_mark_eV": -4.4, "upper_mark_eV": -0.7}, "Pt 5d": {"electrons_per_atom": 9.0, "centre_eV": -3.78, "lower_mark_eV": -6.1, "upper_mark_eV": -1.0}}, "states_at_the_fermi_level_per_eV_per_atom": 0.83, "mean_states_per_eV_per_atom_in_ranges_from_the_fermi_level": {"−1.5 to 0 eV": 1.63, "−0.3 to 0 eV": 0.94, "0 to 0.3 eV": 0.94, "0 to 1.5 eV": 0.65}, "shares_at_the_fermi_level_percent": {"Ni 3d": 66, "Pt 5d": 24, "the rest": 10}, "states_at_the_fermi_level_per_eV_per_atom_of_its_element": {"Ni 3d": 0.94, "Pt 5d": 0.47}}, "structure": {"cell": {"a": 13.402, "b": 2.675, "c": 9.762, "beta": 118.13}, "sites": [["Ni", "2a", 0, 0, 0], ["Ni", "4i", 0.1316, 0, 0.7459], ["Ni", "4i", 0.1671, 0, 0.4983], ["Ni", "4i", 0.47, 0, 0.7409], ["Pt", "2d", 0, 0.5, 0.5], ["Pt", "4i", 0.1961, 0, 0.258], ["Pt", "4i", 0.3421, 0, 0.0099]], "relaxed_in": "r²SCAN", "starting_structure": "a calculated one from the Alexandria database"}, "ground_state": {"method": "r²SCAN", "program": "our DFT code", "energy_above_hull_meV_per_atom": 47, "magnetic_order": "ferromagnetic"}, "notes_on_the_results": {"notes": ["Within 1.5 eV of the Fermi level the density of states, per eV and atom and averaged over about 0.1 eV, is highest (2.30) at the lower end of that range. Within 1.5 eV of the Fermi level it is lowest (0.27) at the upper end of that range."]}, "run_times": {"this_property": ["Our DFT code, r²SCAN single point with density of states (12 atoms, 14×14×14 k-mesh, 25×25×25 k-mesh for the density of states, spin-polarised): 19 min on 16 vCPUs (AMD EPYC)."]}}